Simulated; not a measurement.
{"series": "A radical breaks one of a surface atom's bonds (the surface: Si₀.₅Ge₀.₅(100)-(2×1), with one F on each dimer atom; the site: 3; the bond: to *SiF (a dimer bond); the atom's end groups: F; the atom's bonds to the solid: 3; the atom that the radical attacks: the reacting one)", "what_changes": "the etchant", "about": "These values are gathered from the members' own records, and the series may have further members that aren't given here. A pair of members is compared in the methods that have both. The methods disagree on it if two put it in opposite orders, each by more than any stated margin, and it's otherwise too close to tell if one is within that margin. Signs are counted likewise. A percentage is null where the mean size is within the margin. Agreement between methods doesn't show that they're right.", "quantities": [{"quantity": "the largest rise on the whole way from the reactants to the products, any desorption included, in eV", "methods_and_checks": ["Plane-wave PAW DFT on slabs in the DFT code, with no zero-point terms. A learned potential proposed the structures, r²SCAN+rVV10 converged them, and any other method is a single point on those. For five abstractions of H from silanes and germane by H or Br atoms in the gas, whose measured activation energies are 0.03 to 0.22 eV, r²SCAN+rVV10 and HSE06-D3(BJ) gave no barrier, and CCSD(T) on r²SCAN+rVV10's paths was 67% too low, so all missed our mark. The highest step of one atom's removal didn't predict the measured activation energies of eight whole etches of Si and SiO₂, and missed our mark. Three of those, all by halogens or their atoms, had a stage for which no path to a stable product was found, and the other five were off by 0.8 eV on average (about 80%). RPBE has no dispersion term, so can put a state that dispersion binds, as it does a large adsorbed molecule, far too high. The methods' agreement is therefore also counted without it. A value “on a cluster” is a hybrid's on the slab, corrected to the named method on a cluster that is cut from it, and so isn't independent of that hybrid's."], "members": [{"member": "F", "note": "Its own record lists a doubt. One of its states has partly filled levels, and so no true spin state. Its saddle comes after the etchant has bound, which it did with no barrier. Its path was found by leading the etchant in along one line, and a free one may react elsewhere first.", "r²SCAN+rVV10": 0.14, "HSE06-D3(BJ)": 0.17, "rev-vdW-DF2": 0.17, "RPBE": 0.16}, {"member": "H", "note": "No saddle was found. Its own record lists a doubt. A search for the etchant's first reaction there has a record of its own. Its path was found by leading the etchant in along one line, and a free one may react elsewhere first.", "r²SCAN+rVV10": 0.0}]}, {"quantity": "the reaction energy, in eV", "methods_and_checks": ["Plane-wave PAW DFT on slabs in the DFT code, with no zero-point terms. A learned potential proposed the structures, r²SCAN+rVV10 converged them, and any other method is a single point on those. For five abstractions of H from silanes and germane by H or Br atoms in the gas, whose measured activation energies are 0.03 to 0.22 eV, r²SCAN+rVV10 and HSE06-D3(BJ) gave no barrier, and CCSD(T) on r²SCAN+rVV10's paths was 67% too low, so all missed our mark. The highest step of one atom's removal didn't predict the measured activation energies of eight whole etches of Si and SiO₂, and missed our mark. Three of those, all by halogens or their atoms, had a stage for which no path to a stable product was found, and the other five were off by 0.8 eV on average (about 80%). RPBE has no dispersion term, so can put a state that dispersion binds, as it does a large adsorbed molecule, far too high. The methods' agreement is therefore also counted without it. A value “on a cluster” is a hybrid's on the slab, corrected to the named method on a cluster that is cut from it, and so isn't independent of that hybrid's."], "members": [{"member": "F", "note": "Its own record lists a doubt. One of its states has partly filled levels, and so no true spin state.", "r²SCAN+rVV10": -3.21, "HSE06-D3(BJ)": -2.98, "rev-vdW-DF2": -3.34, "RPBE": -2.8, "ωB97M-V on a cluster": -3.03}, {"member": "H", "note": "Its own record lists a doubt. A search for the etchant's first reaction there has a record of its own.", "r²SCAN+rVV10": -1.44, "HSE06-D3(BJ)": -1.33, "rev-vdW-DF2": -1.48, "RPBE": -1.09, "ωB97M-V on a cluster": -1.35}], "agreement": {"margin": 0.03, "all methods but RPBE and ωB97M-V on a cluster": {"on_each_member's_sign": {"agree": 2, "disagree": 0}, "on_each_pair's_order": {"agree": 1, "disagree": 0}}, "all methods": {"on_each_member's_sign": {"agree": 2, "disagree": 0}, "on_each_pair's_order": {"agree": 1, "disagree": 0}}, "HSE06-D3(BJ) against r²SCAN+rVV10": {"on_each_member's_sign": {"agree": 2, "disagree": 0}, "on_each_pair's_order": {"agree": 1, "disagree": 0}, "mean_difference": 0.17, "mean_absolute_difference_as_percent_of_the_mean_size": 7.3, "mean_absolute_difference_in_changes_between_members_as_percent_of_their_mean_size": 6.8}, "rev-vdW-DF2 against r²SCAN+rVV10": {"on_each_member's_sign": {"agree": 2, "disagree": 0}, "on_each_pair's_order": {"agree": 1, "disagree": 0}, "mean_difference": -0.085, "mean_absolute_difference_as_percent_of_the_mean_size": 3.7, "mean_absolute_difference_in_changes_between_members_as_percent_of_their_mean_size": 5.1}, "RPBE against r²SCAN+rVV10": {"on_each_member's_sign": {"agree": 2, "disagree": 0}, "on_each_pair's_order": {"agree": 1, "disagree": 0}, "mean_difference": 0.38, "mean_absolute_difference_as_percent_of_the_mean_size": 16.3, "mean_absolute_difference_in_changes_between_members_as_percent_of_their_mean_size": 3.4}, "ωB97M-V on a cluster against r²SCAN+rVV10": {"on_each_member's_sign": {"agree": 2, "disagree": 0}, "on_each_pair's_order": {"agree": 1, "disagree": 0}, "mean_difference": 0.135, "mean_absolute_difference_as_percent_of_the_mean_size": 5.8, "mean_absolute_difference_in_changes_between_members_as_percent_of_their_mean_size": 5.1}}}]}